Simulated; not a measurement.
{"formula": "AcBi3S6", "space_group": "P2_1/m", "property": "point defect", "of": {"defect": "interstitial Bi"}, "method": {"name": "HSE06 supercell at one k-point, with the atoms held where r²SCAN+rVV10 left them after a search in PBEsol, and corrected for its size", "program": "VASP 6.6.1, with our DFT code for the band gap and the permittivities, and pydefect 0.10.1 for the correction", "known_error": "This sort of defect wasn't checked systematically, but donors' levels deeper than 0.1 eV were 0.3 eV from measured ones on average, and anion vacancies' 0.5 eV."}, "notes": ["Charges from +3 to +1 were calculated, in a supercell of 60 atoms whose images lie 11.6 Å apart. There, at one mean-value k-point, away from Γ, VASP relaxed twelve defect structures with PBEsol, and then, with r²SCAN+rVV10, the best at each charge that the defect held. A relaxation stops, often at its first step in the second functional, once it is predicted to gain under 4 meV more in the first or 8 meV in the second, and that gain is counted. One that runs out of steps may have up to 50 meV left. The size correction (after Kumagai and Oba) uses a static permittivity of 22 to 51 by axis.", "Only its likeliest places were calculated, so a lower one may have been missed. Only the nearest neighbours are listed, so longer bonds may be left out.", "A shallow level's depth isn't the hybrid's own, since the model takes its mass and permittivity from the study in r²SCAN.", "The remaining notes are on the crystal's structure and ground state.", "Without spin–orbit coupling, the gap in r²SCAN+rVV10 of a compound of Pb, Bi or Po can be far wider than the real one, as it is in PbTe and Bi₂Te₃.", "With spin–orbit coupling a gap in r²SCAN+rVV10 is usually too narrow, so it needn't be nearer the real one than the gap without."], "caution": "Some of these results are doubtful; see the notes after them.", "structure": {"cell": {"a": 11.604, "b": 4.088, "c": 11.766, "beta": 107.63}, "sites": [["Bi", "2e", 0.0551, 0.25, 0.1645], ["Bi", "2e", 0.3445, 0.25, 0.9042], ["Bi", "2e", 0.814, 0.25, 0.5206], ["Ac", "2e", 0.4545, 0.25, 0.3059], ["S", "2e", 0.0256, 0.25, 0.3835], ["S", "2e", 0.0996, 0.25, 0.9259], ["S", "2e", 0.3816, 0.25, 0.5353], ["S", "2e", 0.5745, 0.25, 0.8969], ["S", "2e", 0.6994, 0.25, 0.2486], ["S", "2e", 0.7572, 0.25, 0.7247]], "relaxed_in": "r²SCAN+rVV10", "starting_structure": "a calculated one from the Open Quantum Materials Database"}, "values": {"host_band_gap_eV": 2.04, "stable_charges": [3, 1, 0], "further_charges_may_be_stable": true, "transition_levels": [{"charges": "+3/+1", "above_valence_band_eV": 1.53, "below_conduction_band_eV": 0.51}, {"charges": "+1/0", "above_valence_band_eV": 2.04, "below_conduction_band_eV": 0.0, "kind": "shallow donor"}]}, "ground_state": {"method": "r²SCAN+rVV10", "program": "our DFT code", "energy_above_hull_meV_per_atom": 0, "magnetic_order": "none"}, "notes_on_the_results": {"notes": ["VASP then ran HSE06 on four of the defect's structures and on the perfect cell, with the atoms held. Those are the states that were stable in r²SCAN or might become so, and the hybrid hasn't tested any other charge. The valence-band top is the perfect cell's highest level, moved by r²SCAN's step from its k-point to the true top, and the gap of 2.0 eV is HSE06's by our DFT code. These values leave out spin–orbit coupling, which narrows the ground state's gap by 0.62 eV.", "As the Fermi level rises through the gap, the defect's charge goes from +3 to +1, then 0. (+3/+1) lies 1.53 eV above the valence-band top and 0.51 eV below the conduction-band bottom. It takes more than one electron at once, but there the charge +2 lies 0.02 eV higher, so near that a negative U isn't shown. (+1/0) is shallow: no supercell had that charge, and a hydrogen-like model with a calculated band mass of 0.44 free-electron masses binds it by under 0.01 eV. No negative state was found to be stable in the gap.", "Counting from the valence-band top, the study from r²SCAN+rVV10's energies, in the same gap, has (+3/+2) at 1.48 eV; (+2/+1) at 1.61 eV; (+1/0) shallow, under 0.01 eV from the conduction-band bottom by a hydrogen-like model. That study's energy at a charge of +2 isn't plain r²SCAN's, whose self-interaction tends to spread a carrier. The trapped electron's energy is taken from its orbital, as calculated in the same structure without that carrier. Not all of that study's levels are settled.", "At a charge of +3, it has 5 S at 2.64 to 2.81 Å. At a charge of +1, it has 5 S at 2.74 to 3.13 Å and 2 Bi at 3.29 to 3.31 Å.", "With self-interaction taken out, the study in r²SCAN traps an electron 0.56 eV from the conduction-band bottom, at a charge of +2. Methods can differ by half an eV or more on such a carrier, even on one structure.", "No run was made at a charge of 0, so a deeper state there isn't ruled out. No run was made at a negative charge, since the search stops where PBEsol shows no level of the defect's own for more electrons, so such a state isn't ruled out. The search stops at a charge of +3, though the defect has more electrons to lose. So a level may be missing where the Fermi level is low."]}, "run_times": {"this_property": ["Our DFT code, r²SCAN single point, 2 runs (20 atoms): 63 s (18 k-points) and 72 s (84 k-points) on 4 vCPUs (Intel Xeon).", "Our DFT code, r²SCAN single point with band energies, 3 runs (20 atoms, 18 k-points): from 47 s (bands at 35 k-points) to 75 s (bands at 67 k-points) on 4 vCPUs (Intel Xeon), summing to 3.2 min.", "Our DFT code, r²SCAN single point with band energies (20 atoms, 48 k-points, bands at 4 k-points): 26 s on 16 vCPUs (Intel Xeon).", "Our DFT code, HSE06 single point with band energies (20 atoms, 15 k-points, bands at 3 k-points): 1.9 min on 32 vCPUs (Intel Xeon).", "Our DFT code, r²SCAN DFPT Γ-point phonons, permittivity and Born charges with their ground state (20 atoms, 36 k-points, 144-point k-mesh for the field's response in a reduced basis): 36 min on 16 vCPUs (Intel Xeon).", "Our DFT code, r²SCAN DFPT permittivity and Born charges with their ground state (20 atoms, 120 k-points, 384-point k-mesh for the field's response in a reduced basis): 20 min on 16 vCPUs (Intel Xeon).", "pydefect, finite-size charge corrections, 27 runs: 2 to 4 s each on 4 vCPUs (AMD EPYC), summing to 63 s.", "Its runs, timed or not, include those on the perfect crystal, and the semilocal search for the defect's structures."]}}